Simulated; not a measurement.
{"material": "amorphous SiO₂/largely crystalline HfO₂ with an oxide layer of 50% Al and 50% Mg, at 3.6×10¹⁴ cations/cm²", "family": "thinner and thicker dipole layers between amorphous silica and largely crystalline hafnia", "design": {"dopant": "Mg", "codopant": "Al", "share": 50, "cations": 4}, "added_cations_1e14_per_cm2": {"Al": 1.81, "Mg": 1.81}, "method": "Learned potentials made this structure. NEP89 quenched the two films, and PET-MAD relaxed them, and then, with every mass set to 25 u, melted the middle of the stack at 5000 K, held it at 3200 K for 4.5 ps, cooled it to 1400 K in 9 ps and then to 100 K, and relaxed it. r²SCAN at 500 eV (PAW, Γ point, dipole correction) then relaxed it for up to 12 steps, towards 0.12 eV/Å. Atoms tagged 0 stayed where the potentials put them, and those tagged 2 moved as one body. The undoped stacks' and crystalline oxides' values were calculated beforehand in the DFT code, with the same PAW files. A threshold shift is the vacuum step of a blank, which is the same stack with a layer of HfO₂, less this stack's. The blank's layer has as many cations as this one. What HSE06 adds to the blank is taken from a blank with eight. No cell was tested for whether bonds still join the silica to the hafnia.", "check_against_measurements": "At this dose the method failed its check. With La, Al and Y, mean shifts from the blank were 0.165 V off, where predicting no shift gives 0.166, though the three came out in the measured order. From the stack with no layer, which wasn't the check's zero, they were 0.05 V off. The measured values were interpolated or scaled from other doses, and the other elements and quantities are unchecked at this one. Measured with Al alone, in other stacks: +40 mV for each 10¹⁴/cm² (Suarez-Segovia et al., IEEE Electron Device Letters), and +0.12 V for 0.56 nm of its oxide (Zheng et al., IEEE Transactions on Electron Devices, 2022). Measured with Mg alone, in other stacks: −0.2 V (Ritzenthaler et al., ICICDT 2015) and −0.5 V (Sato et al., VLSI Symposium 2008), both at unknown doses.", "limits": "There is no silicon channel, gate metal or fixed charge, and the layer was put at the interface by hand. The potentials have no explicit long-range electrostatics. PET-MAD's energies favour large dipoles more than r²SCAN's do, so it probably exaggerates differences between layers. The slab's free faces can set its gap. The melt's height is fixed by an assumed volume for each oxide, which the added thickness mostly repeats.", "note": "This is one small glass. Its step scatters from glass to glass by 0.6 to 1.2 V, depending on the layer, so only the mean of many is a prediction. A state's shares are as the DFT code divides it among the atoms, and another division would give other shares.", "zero_of_the_shifts": "The blank only adds HfO₂ to HfO₂, which should shift nothing, yet its vacuum step lies 0.21 ± 0.05 V from that of the stack with no layer, for an unknown cause. So the zero of these shifts is unsure by about that much, and those from the blank were mostly more negative than the measured ones. This layer's mean shift is negative from the blank and positive from the stack with no layer, so the calculation doesn't show which way it moves a threshold.", "threshold_shift_of_all_cells_V": {"mean": -0.054, "standard_error": 0.075, "cells": 126, "mean_from_the_stack_with_no_layer": 0.156}, "r2SCAN": {"vacuum_step_hafnia_less_silica_eV": -2.591, "slab_gap_eV": 3.338, "highest_filled_state_shares": {"O": 0.95, "Si": 0.03, "Hf": 0.01, "Mg": 0.02, "Al": 0.0}, "lowest_empty_state_shares": {"O": 0.39, "Si": 0.0, "Hf": 0.61, "Mg": 0.0, "Al": 0.0}, "threshold_shift_V": 0.511, "largest_force_left_eV_per_angstrom": 0.081, "dopants": {"Al": {"effective_coordination_number": 3.86, "oxygen_bond_angstrom": 1.779, "share_of_its_oxygens_on_Si": 0.75, "share_of_its_oxygens_on_Hf": 0.38}, "Mg": {"effective_coordination_number": 3.81, "oxygen_bond_angstrom": 2.006, "share_of_its_oxygens_on_Si": 0.75, "share_of_its_oxygens_on_Hf": 0.38}}, "Si_O_Si_bridges": 41, "oxygens_on_one_Si": 14, "O_O_bonds": 0}, "structure_from_the_learned_potentials": {"cell_angstrom": [10.5, 10.5, 27.0], "elements": "O O O O O Si O Si O O O O Si O Si O Si O Si O O O O Si O Si Si Si O Si O O O Si O Si Si O Si Si O O Si O O Si O Si O O O O O O O Si Si O O O O Si O O O O O O Si O O Si O Hf O O O O Hf Hf O O Hf O O Hf O O Hf O Hf O O O O O Hf O Hf O O O O O O O Hf O O O Hf Hf Hf O O Hf O Hf Hf O O O Hf Hf Hf O O O O O O Hf Hf Hf O O Hf O O O O O O Hf O Mg Al O Al O O Mg O", "tags": "000101110101011001100000000101101110000000101101110011000101111110111101122221211211221121212222121122221221211221121212221111222112111211111212111111111", "positions_angstrom": [[1.98, 3.914, 7.771], [7.871, 2.614, 7.888], [5.545, 5.747, 6.393], [4.291, 7.888, 12.2], [4.013, 0.08, 5.812], [2.947, 1.842, 11.239], [4.644, 7.467, 9.646], [1.737, 5.637, 10.973], [9.98, 6.447, 5.011], [7.21, 4.708, 15.945], [4.756, 4.007, 8.16], [6.787, 8.813, 13.367], [0.583, 4.335, 8.5], [6.788, 9.004, 10.242], [3.568, 7.954, 10.764], [0.914, 9.46, 8.75], [7.845, 2.907, 6.274], [3.158, 4.941, 10.48], [2.191, 10.324, 9.329], [8.814, 4.104, 5.752], [8.344, 1.584, 5.438], [6.611, 7.559, 8.07], [1.002, 4.284, 5.357], [5.262, 9.753, 6.428], [1.362, 9.98, 6.236], [8.335, 0.04, 5.96], [10.143, 5.045, 5.851], [8.261, 2.54, 12.14], [5.351, 8.254, 5.805], [7.128, 5.01, 10.953], [9.605, 2.4, 13.001], [2.798, 0.661, 8.064], [5.78, 6.243, 14.194], [6.815, 9.944, 14.537], [3.866, 2.552, 10.108], [9.176, 7.733, 5.649], [5.084, 4.227, 6.591], [10.095, 8.07, 6.946], [2.203, 3.553, 6.182], [0.196, 9.522, 7.301], [6.27, 3.27, 6.023], [4.989, 9.603, 8.016], [5.308, 1.673, 13.144], [9.394, 0.018, 7.215], [8.477, 2.191, 10.559], [4.32, 4.05, 9.747], [2.123, 1.965, 5.878], [3.498, 3.443, 14.878], [6.842, 1.829, 12.6], [6.989, 6.487, 11.68], [6.756, 10.362, 6.3], [8.835, 9.25, 5.031], [3.696, 4.831, 15.69], [7.129, 7.24, 16.403], [10.26, 2.956, 8.673], [2.582, 0.539, 6.465], [6.294, 7.138, 6.522], [3.204, 9.417, 10.179], [7.734, 7.048, 5.841], [4.692, 3.06, 13.834], [8.162, 4.6, 9.731], [10.482, 6.528, 13.316], [0.855, 5.445, 12.339], [9.734, 7.597, 12.387], [1.854, 0.916, 10.471], [10.331, 5.324, 7.453], [5.679, 4.451, 10.567], [0.692, 5.144, 9.85], [8.688, 3.084, 9.211], [7.745, 4.14, 12.254], [3.7, 4.014, 5.774], [5.789, 8.53, 9.082], [8.253, 0.108, 14.818], [1.787, 7.298, 20.462], [5.285, 0.616, 21.989], [0.037, 0.929, 20.163], [5.284, 3.423, 21.927], [0.168, 5.05, 16.34], [8.788, 2.048, 20.457], [5.192, 0.846, 16.769], [0.356, 10.463, 16.912], [1.785, 0.616, 21.984], [3.54, 3.721, 17.896], [5.328, 10.016, 18.253], [5.288, 8.676, 21.935], [5.288, 7.3, 20.466], [3.638, 7.341, 16.329], [1.773, 7.908, 18.179], [3.538, 9.964, 21.561], [2.024, 4.986, 17.906], [0.039, 9.966, 21.559], [6.234, 9.583, 16.046], [3.536, 0.93, 20.169], [8.787, 5.863, 21.987], [5.282, 5.862, 21.989], [7.041, 8.708, 19.984], [1.7, 1.226, 16.088], [0.037, 6.182, 20.167], [8.923, 1.015, 16.52], [1.924, 3.206, 14.67], [1.785, 5.862, 21.982], [3.536, 6.183, 20.167], [1.783, 3.423, 21.922], [7.036, 6.184, 20.174], [4.147, 1.14, 12.169], [3.53, 3.452, 19.972], [0.034, 4.712, 21.551], [5.288, 7.448, 18.28], [0.036, 8.703, 19.981], [10.387, 7.564, 16.424], [0.12, 3.688, 17.82], [3.533, 4.712, 21.553], [5.286, 2.048, 20.46], [8.832, 2.264, 18.299], [3.724, 2.358, 16.169], [7.038, 9.966, 21.565], [5.214, 2.255, 18.321], [1.786, 2.047, 20.453], [6.965, 8.674, 17.849], [1.79, 8.674, 21.93], [8.786, 3.424, 21.925], [0.032, 3.454, 19.968], [1.656, 6.464, 16.259], [5.385, 6.162, 16.215], [10.327, 8.834, 17.914], [8.535, 9.984, 17.775], [7.035, 3.457, 19.974], [7.037, 0.933, 20.175], [8.788, 8.675, 21.939], [1.217, 6.818, 14.387], [3.26, 10.373, 16.711], [7.035, 4.713, 21.558], [7.089, 3.551, 17.749], [3.671, 8.721, 17.844], [8.775, 4.755, 17.991], [8.792, 0.617, 21.986], [8.877, 6.088, 16.442], [1.838, 2.364, 18.184], [5.33, 4.758, 17.758], [8.74, 7.501, 18.361], [10.407, 2.381, 16.26], [3.546, 8.706, 19.979], [9.213, 5.921, 14.306], [8.788, 7.302, 20.467], [2.139, 7.194, 10.84], [8.125, 8.274, 11.527], [5.779, 7.38, 12.857], [7.004, 1.897, 16.508], [0.87, 2.315, 13.391], [5.555, 0.596, 14.373], [1.988, 2.751, 12.132], [7.443, 5.145, 13.965], [1.224, 0.831, 14.285]]}, "structure_after_r2SCAN": {"cell_angstrom": [10.5, 10.5, 27.0], "elements": "O O O O O Si O Si O O O O Si O Si O Si O Si O O O O Si O Si Si Si O Si O O O Si O Si Si O Si Si O O Si O O Si O Si O O O O O O O Si Si O O O O Si O O O O O O Si O O Si O Hf O O O O Hf Hf O O Hf O O Hf O O Hf O Hf O O O O O Hf O Hf O O O O O O O Hf O O O Hf Hf Hf O O Hf O Hf Hf O O O Hf Hf Hf O O O O O O Hf Hf Hf O O Hf O O O O O O Hf O Mg Al O Al O O Mg O", "tags": "000101110101011001100000000101101110000000101101110011000101111110111101122221211211221121212222121122221221211221121212221111222112111211111212111111111", "positions_angstrom": [[1.98, 3.914, 7.771], [7.871, 2.614, 7.888], [5.545, 5.747, 6.393], [4.279, 7.874, 12.154], [4.013, 0.08, 5.812], [2.92, 1.824, 11.153], [4.622, 7.468, 9.61], [1.759, 5.627, 10.927], [9.98, 6.447, 5.011], [7.262, 4.602, 15.714], [4.756, 4.007, 8.16], [6.841, 8.716, 13.162], [0.583, 4.335, 8.5], [6.76, 9.006, 10.225], [3.55, 7.961, 10.726], [0.914, 9.46, 8.75], [7.845, 2.907, 6.274], [3.181, 4.939, 10.46], [2.18, 10.32, 9.312], [8.814, 4.104, 5.752], [8.344, 1.584, 5.438], [6.611, 7.559, 8.07], [1.002, 4.284, 5.357], [5.262, 9.753, 6.428], [1.362, 9.98, 6.236], [8.335, 0.04, 5.96], [10.143, 5.045, 5.851], [8.266, 2.493, 12.047], [5.351, 8.254, 5.805], [7.134, 4.961, 10.859], [9.594, 2.361, 12.929], [2.798, 0.661, 8.064], [5.79, 6.164, 13.997], [6.859, 9.866, 14.291], [3.85, 2.53, 10.042], [9.176, 7.733, 5.649], [5.084, 4.227, 6.591], [10.095, 8.07, 6.946], [2.203, 3.553, 6.182], [0.196, 9.522, 7.301], [6.27, 3.27, 6.023], [4.989, 9.603, 8.016], [5.315, 1.602, 12.954], [9.394, 0.018, 7.215], [8.504, 2.145, 10.486], [4.318, 4.029, 9.723], [2.123, 1.965, 5.878], [3.528, 3.351, 14.655], [6.844, 1.756, 12.43], [7.018, 6.443, 11.552], [6.756, 10.362, 6.3], [8.835, 9.25, 5.031], [3.726, 4.73, 15.475], [7.174, 7.126, 16.142], [10.26, 2.956, 8.673], [2.582, 0.539, 6.465], [6.294, 7.138, 6.522], [3.198, 9.432, 10.17], [7.734, 7.048, 5.841], [4.732, 3.005, 13.618], [8.176, 4.584, 9.66], [10.512, 6.521, 13.163], [0.87, 5.378, 12.275], [9.787, 7.591, 12.233], [1.793, 0.913, 10.433], [10.331, 5.324, 7.453], [5.68, 4.384, 10.551], [0.694, 5.164, 9.826], [8.703, 3.072, 9.173], [7.752, 4.084, 12.152], [3.7, 4.014, 5.774], [5.774, 8.531, 9.062], [8.297, 0.032, 14.537], [1.837, 7.141, 20.168], [5.335, 0.458, 21.696], [0.087, 0.771, 19.869], [5.334, 3.265, 21.634], [0.222, 4.964, 16.1], [8.838, 1.891, 20.163], [5.243, 0.722, 16.497], [0.405, 10.359, 16.644], [1.835, 0.458, 21.691], [3.59, 3.589, 17.622], [5.377, 9.88, 17.982], [5.338, 8.518, 21.642], [5.338, 7.142, 20.172], [3.686, 7.243, 16.061], [1.821, 7.78, 17.892], [3.588, 9.806, 21.267], [2.065, 4.837, 17.674], [0.089, 9.808, 21.265], [6.295, 9.471, 15.787], [3.586, 0.772, 19.876], [8.837, 5.706, 21.693], [5.332, 5.704, 21.695], [7.091, 8.55, 19.69], [1.763, 1.097, 15.818], [0.087, 6.024, 19.873], [8.981, 0.904, 16.238], [1.947, 3.106, 14.529], [1.835, 5.704, 21.689], [3.586, 6.025, 19.873], [1.833, 3.265, 21.628], [7.086, 6.026, 19.88], [4.107, 1.063, 12.048], [3.58, 3.294, 19.678], [0.084, 4.554, 21.258], [5.335, 7.311, 17.99], [0.086, 8.545, 19.687], [10.413, 7.471, 16.172], [0.18, 3.563, 17.536], [3.583, 4.555, 21.259], [5.336, 1.89, 20.166], [8.881, 2.11, 18.019], [3.795, 2.238, 15.903], [7.088, 9.808, 21.271], [5.259, 2.113, 18.046], [1.836, 1.89, 20.16], [7.014, 8.557, 17.567], [1.84, 8.516, 21.637], [8.835, 3.266, 21.632], [0.082, 3.296, 19.675], [1.703, 6.38, 16.024], [5.415, 6.057, 15.998], [10.368, 8.733, 17.633], [8.584, 9.847, 17.471], [7.085, 3.299, 19.68], [7.087, 0.776, 19.882], [8.838, 8.517, 21.645], [1.274, 6.837, 14.196], [3.316, 10.255, 16.433], [7.085, 4.556, 21.264], [7.138, 3.422, 17.468], [3.719, 8.609, 17.555], [8.832, 4.606, 17.748], [8.842, 0.459, 21.693], [8.926, 5.991, 16.241], [1.89, 2.214, 17.898], [5.377, 4.619, 17.514], [8.788, 7.365, 18.085], [10.446, 2.277, 15.978], [3.595, 8.548, 19.686], [9.253, 5.897, 14.132], [8.838, 7.144, 20.173], [2.131, 7.189, 10.807], [8.146, 8.237, 11.415], [5.796, 7.317, 12.675], [7.055, 1.783, 16.236], [0.86, 2.275, 13.243], [5.578, 0.502, 14.163], [2.0, 2.782, 12.03], [7.482, 5.14, 13.785], [1.251, 0.736, 14.023]]}, "run_times": ["melt and quench of 2 cells with the learned potential PET-MAD, 64 runs (153 atoms): 1,910 to 5,342 s each on 4 vCPUs (AMD EPYC, Intel Xeon).", "r²SCAN relaxation, 128 runs (153 atoms): 105 to 599 s each on 16 vCPUs (AMD EPYC, Intel Xeon).", "HSE06 single point, 3 runs (153 atoms): 315 to 392 s each on 16 vCPUs (AMD EPYC)."]}